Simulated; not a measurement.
{"formula": "CuRhSe4", "space_group": "C2/m", "property": "plasma frequency and Fermi velocity", "method": {"name": "r²SCAN", "program": "The DFT code and BoltzTraP2 26.3.1", "known_error": "In our tests on 28 metals, its plasma frequencies missed the measured ones by 13% in the median and were mostly too high, most of all in the magnets Fe and FeSn, at 1.7 and 2.6 times the measured."}, "notes": ["BoltzTraP2 interpolated the bands from 1320 irreducible k-points. The sums over the Fermi surface are at 300 K, without spin–orbit coupling. The plasma frequency is Drude's, unscreened. All electrons are taken to have one mean free path λ, which isn't calculated. Correlations that make electrons heavier are left out.", "The remaining notes are on the crystal's structure and ground state.", "r²SCAN puts Cu's and Ag's filled d levels too high, so such a compound's gap is typically 0.6 to 1.1 eV too narrow, and can close."], "caution": "The crystal's structure or ground state is in some doubt; see the notes after the results.", "values": {"plasma_frequency_eV": 2.66, "rms_fermi_velocity_1e5_m_per_s": 4.51, "resistivity_times_mean_free_path_1e-16_ohm_m2": 33.6, "lowest_plasma_frequency_eV": 1.97, "highest_plasma_frequency_eV": 2.95, "resistivity_times_mean_free_path_along_best_axis_1e-16_ohm_m2": 29.1, "resistivity_times_mean_free_path_along_worst_axis_1e-16_ohm_m2": 47.8}, "structure": {"cell": {"a": 11.587, "b": 3.704, "c": 6.598, "beta": 123.6}, "sites": [["Cu", "2a", 0, 0, 0], ["Rh", "2d", 0, 0.5, 0.5], ["Se", "4i", 0.1154, 0, 0.4221], ["Se", "4i", 0.3471, 0, 0.057]], "relaxed_in": "r²SCAN", "starting_structure": "a calculated one from the Alexandria database"}, "ground_state": {"method": "r²SCAN", "program": "dft", "energy_above_hull_meV_per_atom": 90, "magnetic_order": "none"}, "notes_on_the_results": {"notes": ["The plasma frequency is 2.95 eV along b, 2.93 at 3° from a and 1.97 at 3° from the normal to the ab plane, with a root mean square of 2.66. On their own k-mesh, these sums have 0.26 states per eV and atom at the Fermi level.", "The resistivity times λ is 29.1 × 10⁻¹⁶ Ω m² along b, 29.3 at 6° from a and 47.8 at 6° from the normal to the ab plane, with a harmonic mean of 33.6.", "The remaining notes are on the crystal's structure and ground state.", "Another structure of this formula, one from Alexandria in space group P2/m, lies 83 meV per atom below the crystal."]}, "run_times": {"this_property": ["r²SCAN single point with band energies (6 atoms, 384 k-points, bands at 180 k-points): 12 s on 4 vCPUs (AMD EPYC).", "r²SCAN single point with band energies, 4 runs (6 atoms, 384 k-points): from 14 s (bands at 320 k-points) to 25 s (bands at 481 k-points) on 16 vCPUs, summing to 75 s.", "BoltzTraP2, band interpolation and Boltzmann transport, 3 runs (6 atoms, 3 bands): from 3 s (180 irreducible k-points) to 7 s (1,320 irreducible k-points) on 4 vCPUs (Intel Xeon), summing to 14 s.", "Together these used 22 vCPU-minutes."]}}